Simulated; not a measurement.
{"guest": "I", "face": "NiAl(100)", "about": "I in place of Al, from the face inwards. That bears on whether it gathers at the face of a growing film of NiAl, or is buried in it. The face was cut from the crystal with a = 2.88 Å, with Al outermost.", "method": "Plane-wave PAW DFT in VASP 6.6.1, with its usual datasets at 450 eV. rev-vdW-DF2 made the structures, from the proposals of the learned potential PET-MAD. RPBE, BEEF-vdW and r²SCAN+rVV10 are single points on those, with all lengths scaled to each one's own lattice. The face is an ideal one, in a small cell with no other defect, and energies are electronic unless they say otherwise. The slab is Al40Ni32, 11.5 Å thick with its lowest 24 atoms held, in a cell of 0.66 nm² by 25 Å. Its k-mesh is 3×3 for structures and 4×4 shifted for energies, which are extrapolated from a Gaussian smearing of 0.2 eV, and have a dipole correction. The slab's runs have no spin, and each state was tested for a magnet from one start in rev-vdW-DF2. Against rev-vdW-DF2's, lengths are +1.3% in RPBE, +0.7% in BEEF-vdW, -0.7% in r²SCAN+rVV10. The guest is counted from HI less ½ H2, in the gas, and the atom that it replaces from solid Al, which needn't be in equilibrium with this compound.", "search": "One Al atom was replaced in each of 3 of its planes. At each site, PET-MAD relaxed 32 starts up to 1.5 Å off the site, and DFT the lowest one or two that stayed within 2.4 Å of it and left the other atoms on theirs. Any structure in which whole planes of the film had slid was set aside, even if lower, since these values are for the unfaulted film. The guest may be lower between the atoms, on top of the face, or where a neighbour has filled the site, none of which is sought here, and nor is any barrier.", "known_errors": ["Our check against measurements, mostly quoted ones, had only lone atoms in pure metals, with no halogen and only two on a lattice site. It added the interstitials' zero-point energies. For the deepest H's energy against the enthalpy of solution in the bulk, in 14 cases (H), rev-vdW-DF2 was off by a mean 0.11 eV (24% of their mean size), and by 21% in the changes between them, which met our mark. The first figure is 42% in RPBE, 52% in BEEF-vdW and 23% in r²SCAN+rVV10. For the face's state against the deepest, beside the enthalpy of segregation, in 15 cases (C, S, Si and H), rev-vdW-DF2 was off by a mean 0.29 eV (23% of their mean size), and by 56% in the changes between them, which missed our mark. The first figure is 25% in RPBE, 25% in BEEF-vdW and 30% in r²SCAN+rVV10. Those on a lattice site were off by 0.70 eV (50%) and 0.75 eV (79%), against measurements that we had marked beforehand as weak.", "In random samples, the differences between a case's states and tops moved by a mean 0.01 eV (1% of their mean size) and at most 0.10 eV, in 174 cases, with two more k-points each way in rev-vdW-DF2. Lone atoms' formation energies then moved by a mean 0.01 eV (1% of their mean size) and at most 0.14 eV, in 171 cases. The Bader charges' grid wasn't tested.", "Our DFT code, a second code with its own datasets, differed on the energies between states and tops by a mean 0.02 eV (1% of their mean size) and at most 0.14 eV, in 122 cases, and in r²SCAN+rVV10 by a mean 0.02 eV (1% of their mean size) and at most 0.15 eV, in 122 cases. It didn't repeat the formation energies.", "On lattice sites, a larger slab moved those differences in rev-vdW-DF2 by a mean 0.11 eV (13% of their mean size) and at most 0.53 eV, in 18 cases, and the formation energies by a mean 0.09 eV (5% of their mean size) and at most 0.59 eV, in 20 cases.", "Between the atoms, a larger slab moved those differences in rev-vdW-DF2 by a mean 0.08 eV (4% of their mean size) and at most 0.37 eV, in 9 cases, and the formation energies by a mean 0.05 eV (4% of their mean size) and at most 0.20 eV, in 9 cases.", "With three times the starts, on the same potential, 1 of 119 states and 1 of 15 tops were new or over 0.05 eV lower."], "sites": [{"site_under_the_outermost_atoms_Å": 0.0, "outcome": "No minimum was found with the guest on that site. DFT's starts ended 2 with the guest over 2.4 Å from the site."}, {"site_under_the_outermost_atoms_Å": 2.9, "the_guest_lies": "in the site", "formation_energy_eV": {"rev-vdW-DF2": 4.19, "RPBE": 4.78, "BEEF-vdW": 4.5, "r²SCAN+rVV10": 5.01, "range": "0.82 eV, 18% of their mean size", "signs": "agree"}, "energy_over_that_at_5.7_Å_eV": {"rev-vdW-DF2": -0.3, "RPBE": -0.33, "BEEF-vdW": -0.31, "r²SCAN+rVV10": -0.27, "range": "0.06 eV, 20% of their mean size", "signs": "agree"}, "in_rev-vdW-DF2": {"move_off_the_site_Å": 0.02, "height_over_the_clean_face's_outermost_atoms_Å": -2.83, "nearest_neighbours_Å": {"Ni": [2.59, 2.59, 2.59, 2.59, 2.78, 2.78, 2.78, 2.78], "Al": [2.96, 2.96, 2.96, 2.97, 2.97, 2.97]}, "bader_charge_e": -0.33, "largest_move_of_a_film_atom_Å": 0.3, "it_and_its_neighbours_Å": "I 0.00 0.00 -2.83; Ni 0.00 -2.12 -4.32; Ni 2.12 0.00 -4.32; Ni -2.12 0.00 -4.32; Ni 0.00 2.12 -4.33; Ni 0.01 -2.18 -1.11; Ni 2.17 0.00 -1.10; Ni -2.17 0.01 -1.10; Ni 0.00 2.17 -1.09; Al 0.00 -0.01 0.13; Al 2.09 2.10 -2.77; Al -2.09 -2.10 -2.77; Al -2.10 2.10 -2.77; Al 2.10 -2.10 -2.77; Al 0.00 0.00 -5.80"}}, {"site_under_the_outermost_atoms_Å": 5.7, "the_guest_lies": "in the site", "formation_energy_eV": {"rev-vdW-DF2": 4.5, "RPBE": 5.1, "BEEF-vdW": 4.81, "r²SCAN+rVV10": 5.28, "range": "0.78 eV, 16% of their mean size", "signs": "agree"}, "in_rev-vdW-DF2": {"move_off_the_site_Å": 0.11, "height_over_the_clean_face's_outermost_atoms_Å": -5.62, "nearest_neighbours_Å": {"Ni": [2.63, 2.63, 2.63, 2.63, 2.64, 2.64, 2.64, 2.64], "Al": [2.97, 2.97, 2.97, 2.97, 2.99, 3.01]}, "bader_charge_e": -0.29, "largest_move_of_a_film_atom_Å": 0.25, "it_and_its_neighbours_Å": "I 0.00 0.00 -5.62; Ni 0.00 -2.13 -4.08; Ni -2.13 0.00 -4.08; Ni 0.00 2.13 -4.08; Ni 2.13 0.00 -4.08; Ni 0.00 2.13 -7.17; Ni 0.00 -2.13 -7.17; Ni 2.13 0.00 -7.17; Ni -2.13 0.00 -7.17; Al 2.10 -2.10 -5.64; Al -2.10 2.10 -5.64; Al 2.10 2.10 -5.64; Al -2.10 -2.10 -5.64; Al 0.00 0.00 -8.60; Al 0.00 0.00 -2.60"}}], "doubts": ["Some of these results are doubtful; see the notes after them."], "notes_on_the_results": {"doubts": ["The clean slab may be a magnet, as its test with spin gave no usable energy."]}, "run_times": ["rev-vdW-DF2 single points on a crystal at several volumes in VASP, 2 runs (1 to 2 atoms): 364 to 381 s each on 16 vCPUs (AMD EPYC).", "RPBE single points on a crystal at several volumes in VASP, 2 runs (1 to 2 atoms): 19 to 28 s each on 16 vCPUs (AMD EPYC).", "BEEF-vdW single points on a crystal at several volumes in VASP, 2 runs (1 to 2 atoms): 347 to 385 s each on 16 vCPUs (AMD EPYC).", "r²SCAN+rVV10 single points on a crystal at several volumes in VASP, 2 runs (1 to 2 atoms): 86 to 100 s each on 16 vCPUs (AMD EPYC).", "a search with the learned potential PET-MAD, 4 runs (72 atoms): 48 to 135 s each on 16 vCPUs (AMD EPYC, Intel Xeon).", "rev-vdW-DF2 relaxation of a slab in VASP, with the learned potential PET-MAD choosing the steps, 6 runs (72 atoms): 341 to 2,785 s each on 16 vCPUs (AMD EPYC, Intel Xeon).", "rev-vdW-DF2 single point on a slab in VASP, with Bader's charges by critic2, 3 runs (72 atoms): 420 to 651 s each on 16 vCPUs (AMD EPYC, Intel Xeon).", "RPBE, BEEF-vdW and r²SCAN+rVV10 single points on a slab in VASP, 3 runs (72 atoms): 2,121 to 3,344 s each on 16 vCPUs (AMD EPYC, Intel Xeon).", "rev-vdW-DF2 test for spin in VASP, 3 runs (72 atoms): 4,689 to 5,818 s each on 16 vCPUs (AMD EPYC, Intel Xeon).", "rev-vdW-DF2 relaxation of a molecule, and its single points in four functionals, in VASP, 2 runs (2 atoms): 132 to 291 s each on 16 vCPUs (AMD EPYC, Intel Xeon)."]}